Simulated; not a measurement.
{"fragment": "CH3CH", "formula": "C2H4", "face": "Co(0001)", "about": "Part of a network of reactions for the thermal atomic layer deposition of Co on itself. The slab was cut from the crystal at rev-vdW-DF2's lattice (a = 2.478, c = 4.003 Å), and is 6.0 Å thick, with its lowest 50% of atoms held. It's a magnet in rev-vdW-DF2, with up to 1.7 μB on an atom, and the learned potentials that proposed its structures take no spin. In rev-vdW-DF2's tests of this slab with Cl, CO and an adatom, a finer k-mesh than the energies' moved an energy of adsorption by up to 0.02 eV (1.2%), a wider cell (where the site was the same) by 0.01 eV (0.7%), and more held layers by 0.02 eV (0.9%), where the percentages are of those energies' mean size. r²SCAN+rVV10 makes the clean slab a stronger magnet than rev-vdW-DF2 does (1.80 μB an atom against 1.67), and can stand apart on it: counted from CH₄ and H₂, it puts a C atom 0.67 eV higher, against at most 0.13 on the pure metals without spin.", "method": "Plane-wave PAW DFT. rev-vdW-DF2 made the structures and vibrations, from starts that learned potentials proposed, and r²SCAN+rVV10, optB88-vdW and RPBE are single points on those structures. optB88-vdW is close kin to rev-vdW-DF2, so their agreement shows little, and RPBE has no dispersion, so it binds large fragments too weakly. A star marks what is adsorbed. Each fragment is alone in its cell on a clean face, where a film that grows is crowded and rough. Energies are electronic, with no zero-point energy unless they say so. The slab is Co64, with its lowest 32 atoms held, in a cell of 0.85 nm² by 22.5 Å, with a dipole correction. Its k-mesh is 2×2 shifted for structures and 3×3 shifted for energies, which are extrapolated from a Gaussian smearing of 0.2 eV. Each energy had a search for lower electronic states. rev-vdW-DF2's also tested for a magnet, and the other methods have spin only where it found one. Free molecules and solids were relaxed in rev-vdW-DF2 too, in cells and meshes of their own, and each method has one cutoff for them and the slab. Atoms count as bonded within 1.22 times the sum of their covalent radii plus 0.1 Å, and hollows of different stacking aren't told apart. Wavenumbers are with the slab held still, so by the reduced mass the stretch of a bond to one of its atoms is too low, by up to about half where that atom is much the lighter.", "search": "The learned potential PET-MAD relaxed 40 starts, which were made by docking it at random sites. It then tried 16 changes to the lowest. Another learned potential relaxed 96 more starts. DFT relaxed 4 of the proposed structures.", "known_errors": ["Against 9 binding energies of H, O and small molecules on Ru, Rh and Ir, derived from measurements, the mean absolute error was 0.33 eV (29% of the mean size) in rev-vdW-DF2, 0.49 (43%) in r²SCAN+rVV10, 0.33 (29%) in optB88-vdW and 0.29 (25%) in RPBE. In rev-vdW-DF2, all of them were too strong. RPBE's error is mostly that of NH₃ and two alkanes, which it binds too weakly or not at all. In rev-vdW-DF2, 7 differences between them of over 0.2 eV (0.61 on average) were 25% off, and 100% had the right sign. So rev-vdW-DF2 missed our pass mark (0.2 eV and 25%, with differences under 50% off and 85% right in sign). Trends between faces are barely tested. No measured case had a halogen, a precursor or a large ligand, or was on Mo or a compound.", "A random 75 early fragments were searched again, about three times as hard and from another seed. In rev-vdW-DF2 that found a state over 0.1 eV lower (3% of a mean formation energy) in 6 of them, by at most 0.8 eV. The larger ones among them had had about 50 to 65 starts on PET-MAD, where later ones have 112."], "first_starts_that_became_something_else_on_PET-MAD": {"CH3C* + H*": 14, "CHC* + 3 H*": 3}, "formation_energy_eV": {"reaction": "2 CH4(g) → CH3CH* + 2 H2(g)", "rev-vdW-DF2": 1.37, "r²SCAN+rVV10": 1.69, "optB88-vdW": 1.43, "RPBE": 2.22, "range": "0.85 eV, 51% of their mean size (0.32 eV without RPBE)", "signs": "agree"}, "in_rev-vdW-DF2": {"bonded": "C to 3 Co; H to 1 Co", "bonds_to_the_slab_Å": {"C1–Co(s)": [1.95, 1.95, 1.98], "H2–Co(s)": [1.65]}, "own_bonds_Å": {"C1–H2": 1.21, "C1–C3": 1.52, "C3–H4": 1.1, "C3–H5": 1.1, "C3–H6": 1.1}, "bader_charge_e": -0.4, "bader_charges_e": {"C1": -0.47, "H2": -0.03, "C3": 0.04, "H4": 0.02, "H5": 0.02, "H6": 0.02}, "work_function_eV": {"clean": 5.21, "with_it": 4.67}, "d_band_centre_of_the_bonded_atoms_when_clean_eV": -1.39, "moment_of_the_cell_μB": {"clean": 106.89, "with_it": 105.35}, "largest_move_of_a_slab_atom_Å": 0.07, "wavenumbers_cm-1": "103 134 159 282 293 421 553 938 979 1016 1331 1407 1412 1516 1968 2907 2958 3007", "poses_and_their_eV_above_it_on_the_structures_mesh": [["C to 3 Co; H to 1 Co", 0.0], ["C to 3 Co; H to 1 Co", 0.02]], "structure_Å": "C1 0.00 0.00 1.38; H2 -1.03 -0.56 1.66; C3 0.52 0.29 2.77; H4 1.49 0.81 2.75; H5 -0.19 0.91 3.33; H6 0.65 -0.65 3.34; Co(s) -1.26 -0.73 0.03; Co(s) -0.01 1.44 0.07; Co(s) 1.24 -0.73 0.06"}, "run_times": ["a search for a fragment's poses with the learned potential PET-MAD (70 atoms): 196 s on 16 vCPUs (AMD EPYC).", "relaxations with a learned potential, and not DFT (70 atoms): 10 s on one shared H100.", "rev-vdW-DF2 relaxation of a slab, 5 runs (64 to 70 atoms): 82 to 410 s each on 16 vCPUs (AMD EPYC, Intel Xeon).", "rev-vdW-DF2 single point on a slab, with a search for lower electronic states, 3 runs (64 to 70 atoms): 138 to 294 s each on 16 vCPUs (Intel Xeon).", "r²SCAN+rVV10 single point on a slab, with a search for lower electronic states, 2 runs (64 to 70 atoms): 241 to 253 s each on 16 vCPUs (AMD EPYC).", "optB88-vdW single point on a slab, with a search for lower electronic states, 2 runs (64 to 70 atoms): 277 to 283 s each on 16 vCPUs (Intel Xeon).", "RPBE single point on a slab, with a search for lower electronic states, 2 runs (64 to 70 atoms): 124 to 139 s each on 16 vCPUs (AMD EPYC).", "rev-vdW-DF2 force constants of an adsorbate by finite differences in the DFT code (70 atoms): 610 s on 16 vCPUs (AMD EPYC)."]}